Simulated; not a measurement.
{"formula": "Ba2GaAsN", "space_group": "P2_1/m", "property": "orbital make-up of the electronic states", "method": {"name": "r²SCAN+rVV10, with Löwdin's projections of the states", "program": "our DFT code", "known_error": "In our tests on 61 crystals, our DFT code and VASP agreed within 0.05 eV on a centre and 1 point on a share nine times in ten, but another choice of orbitals often changes a share by 10 to 60% of itself, and typically moves a centre by 0.1 eV, or by 0.3 for an early metal's d and 0.7 for a metal's p."}, "notes": ["Our DFT code projects the states on free atoms' orbitals, made orthogonal by Löwdin's method, and our own script averages over energy, so counts and shares are approximate.", "A shell's centre is the mean energy of the middle 80% of its filled states, over all its element's atoms, and its marks are the means around their 10% and 90% points. Its count includes its share of the bonds, so a formally empty shell has one too.", "Energies are from the Fermi level, and states are counted down to −12 eV, or −17 for Ba 5p, Ga 4s and As 4s. A shell may have gaps between its marks, so its centre is a mean and needn't be a level. Weight in a distant band can pull a mark far out, and the centre too.", "Densities of states are of both spins, and are converged to about 5%, except beside narrow peaks and in dips. Those at the Fermi level are averaged over about 0.1 eV, so beside a steep edge they take in its tail.", "The rest of the states lies in shells that aren't named, such as most elements' outer s, or in no orbital, as between the atoms. Most metals' empty p shells aren't projected on, so their neighbours' counts and shares take in part of that weight.", "The empty d shell of Ba is projected on for the shares, and not for the counts.", "The d shell of Ba is wide enough to take in part of the neighbours' states, so its weight at the Fermi level can be too high.", "These states are calculated without spin–orbit coupling, which would split Ba 5p."], "caution": "Some of these results are doubtful; see the notes after them.", "values": {"filled_shells": {"Ba 5p": {"electrons_per_atom": 5.9, "centre_eV": -13.7, "lower_mark_eV": -14.5, "upper_mark_eV": -12.5}, "Ga 4s": {"electrons_per_atom": 1.1, "centre_eV": -7.58, "lower_mark_eV": -14.2, "upper_mark_eV": -4.2}, "Ga 4p": {"electrons_per_atom": 1.9, "centre_eV": -3.39, "lower_mark_eV": -10.1, "upper_mark_eV": -0.3}, "As 4s": {"electrons_per_atom": 1.6, "centre_eV": -11.1, "lower_mark_eV": -12.6, "upper_mark_eV": -7.3}, "As 4p": {"electrons_per_atom": 4.1, "centre_eV": -2.96, "lower_mark_eV": -5.5, "upper_mark_eV": -1.9}, "N 2p": {"electrons_per_atom": 4.5, "centre_eV": -2.63, "lower_mark_eV": -4.4, "upper_mark_eV": -1.8}}, "states_at_the_fermi_level_per_eV_per_atom": 0.38, "mean_states_per_eV_per_atom_in_ranges_from_the_fermi_level": {"−1.5 to 0 eV": 0.13, "−0.3 to 0 eV": 0.32, "0 to 0.3 eV": 0.36, "0 to 1.5 eV": 0.39}, "shares_at_the_fermi_level_percent": {"Ba 5d": 51, "Ga 4p": 17, "As 4p": 12, "N 2p": 7, "Ga 4s": 4, "As 4s": 2, "the rest": 7}, "states_at_the_fermi_level_per_eV_per_atom_of_its_element": {"Ba 5d": 0.48, "Ga 4s": 0.071, "Ga 4p": 0.32, "As 4s": 0.044, "As 4p": 0.22, "N 2p": 0.13}}, "structure": {"cell": {"a": 7.047, "b": 4.096, "c": 9.645, "beta": 111.15}, "sites": [["Ba", "2e", 0.1955, 0.25, 0.3793], ["Ba", "2e", 0.2145, 0.25, 0.9722], ["Ga", "2e", 0.5332, 0.25, 0.7344], ["As", "2e", 0.6776, 0.25, 0.2922], ["N", "2e", 0.816, 0.25, 0.8371]], "relaxed_in": "r²SCAN+rVV10", "starting_structure": "a calculated one from the Alexandria database"}, "ground_state": {"method": "r²SCAN+rVV10", "program": "our DFT code", "energy_above_hull_meV_per_atom": 100, "magnetic_order": "none"}, "notes_on_the_results": {"notes": ["What a shell has below the lowest energy that is counted, as in the 2s bands of N, O and F, is left out, so its count can be short. That limit may run through a band here, so the marks and centres of Ga 4p may depend on it.", "Within 1.5 eV of the Fermi level the density of states, per eV and atom and averaged over about 0.1 eV, is highest (0.58) at +1.05 eV. Unaveraged, it is under 0.002, as in a gap or a very light band, from about −1.48 to −0.63 eV."]}, "run_times": {"this_property": ["Our DFT code, r²SCAN+rVV10 single point with density of states, 2 runs (10 atoms, 216 k-points, 1,280-point k-mesh for the density of states): 40 to 43 s each on 16 vCPUs (AMD EPYC).", "Of these, the runs added for the analysis of the shells (methods run: r²SCAN+rVV10) used 11 vCPU-minutes.", "Of these, the runs added for the analysis of the Fermi level (methods run: r²SCAN+rVV10) used 11 vCPU-minutes.", "A calculation may also rest on runs that weren't added for it."]}}